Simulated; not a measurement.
{"formula": "ZnGeTeO6", "space_group": "P312", "property": "electronic permittivity and Born charges", "method": {"name": "HSE06 perturbation theory, with the ions held, on the structure from r²SCAN", "program": "dft", "known_error": "In our tests of HSE06 on 19 crystals without moments, the electronic permittivity was typically 2% from the measured one, and at worst 35% too low."}, "notes": ["The indices and the reflectance, at normal incidence, hold well below the gap and above the vibrations, and the polarisability is by Clausius and Mossotti's relation. A single permittivity is a mean over directions, and the single index and the reflectance follow from the mean electronic permittivity. The principal indices are listed lowest first, and the birefringence is their spread.", "Tensors have x along a and y in the plane of a and b, and a Born tensor is that of the atom at its site's listed position, with a row for each direction of the field.", "The structure's stability wasn't tested in HSE06.", "The values leave out spin–orbit coupling.", "The remaining notes are on the crystal's structure and ground state.", "The gap in r²SCAN is typically 20 to 30% too narrow, by our tests."], "structure": {"cell": {"a": 4.981, "c": 4.516}, "sites": [["Zn", "1a", 0, 0, 0], ["Ge", "1d", "1/3", "2/3", 0.5], ["Te", "1f", "2/3", "1/3", 0.5], ["O", "6l", 0.0047, 0.3598, 0.7306]], "relaxed_in": "r²SCAN", "starting_structure": "a calculated one, made by putting other elements into a structure from the Materials Project or the Crystallography Open Database and relaxing it with the learned potential PET-OMat"}, "values": {"electronic_permittivity": 3.71, "refractive_index": 1.93, "principal_refractive_indices": [1.822, 1.977, 1.977], "birefringence": 0.155, "reflectance_below_the_gap": 0.1, "electronic_polarisability_Å3_per_formula_unit": 11.0, "electronic_permittivity_tensor": [[3.91, 0, 0], [0, 3.91, 0], [0, 0, 3.32]], "born_charges_e": [{"site": "Zn", "mean": 2.74, "tensor": [[2.61, 0, 0], [0, 2.61, 0], [0, 0, 3.01]]}, {"site": "Ge", "mean": 3.88, "tensor": [[4.49, 0, 0], [0, 4.49, 0], [0, 0, 2.68]]}, {"site": "Te", "mean": 4.91, "tensor": [[5.44, 0, 0], [0, 5.44, 0], [0, 0, 3.84]]}, {"site": "O", "mean": -1.92, "tensor": [[-2.29, -0.26, -0.21], [-0.21, -1.89, 0.4], [-0.31, 0.43, -1.59]]}]}, "ground_state": {"method": "r²SCAN", "program": "dft", "energy_above_hull_meV_per_atom": 9, "magnetic_order": "none"}, "run_times": {"this_property": ["HSE06 single point (9 atoms, 4×4×4 k-mesh): 11 s on 16 vCPUs (Intel Xeon).", "HSE06 DFPT permittivity and Born charges with their ground state (9 atoms, 4×4×4 k-mesh, further k-points of its own for the field's response): 39 s on 16 vCPUs (AMD EPYC).", "Together these used 13 vCPU-minutes."]}}